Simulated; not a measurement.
{"formula": "Zn2GeSiP4", "space_group": "I-4", "property": "point defect", "of": {"defect": "C on P's site"}, "method": {"name": "r²SCAN supercell at one k-point, searched from several starting structures in PBEsol, corrected for its size, and set against HSE06's band edges", "program": "VASP 6.6.1, with our DFT code for the band edges and the permittivity, and pydefect 0.10.1 for the correction", "known_error": "Twenty-four acceptors' levels were 0.26 eV from measured ones on average, and mostly too deep; formation energies were 0.5 eV off for Schottky and Frenkel pairs, nearly all in halides, and a like calculation of neutral oxygen vacancies was 0.8 eV off."}, "notes": ["Charges from +1 to −1 were calculated, in a supercell of 48 atoms whose images lie 10.1 Å apart. There, at one mean-value k-point, away from Γ, VASP relaxed ten defect structures with PBEsol, and then, with r²SCAN, the best at each charge that the defect held. A relaxation stops, often at its first step in the second functional, once it is predicted to gain under 4 meV more in the first or 8 meV in the second, and that gain is counted. One that runs out of steps may have up to 50 meV left. The size correction (after Kumagai and Oba) uses a static permittivity of 11.7 to 11.9 by axis.", "Only the nearest neighbours are listed, so longer bonds may be left out.", "The remaining notes are on the crystal's structure and ground state.", "The gap in r²SCAN is typically 20 to 30% too narrow, by our tests."], "caution": "Some of these results are doubtful; see the notes after them.", "structure": {"cell": {"a": 5.413, "c": 10.595}, "sites": [["Zn", "2a", 0, 0, 0], ["Zn", "2c", 0, 0.5, 0.25], ["Ge", "2b", 0, 0, 0.5], ["Si", "2d", 0, 0.5, 0.75], ["P", "8g", 0.2395, 0.2563, 0.6277]], "relaxed_in": "r²SCAN", "starting_structure": "a calculated one from the Open Quantum Materials Database"}, "values": {"host_band_gap_eV": 1.89, "stable_charges": [0, -1], "transition_levels": [{"charges": "0/-1", "above_valence_band_eV": 0.04, "below_conduction_band_eV": 1.85, "kind": "shallow acceptor"}], "formation_energy_with_fermi_level_at_valence_band_top_eV": {"0": 2.69, "-1": 2.73}, "formation_energy_with_fermi_level_in_mid_gap_eV": 1.78, "growth_for_these_energies": {"favours_the_defect": "most", "chemical_potentials_from_elements_at_0_K_eV": {"C": 0.0, "P": -0.42}, "in_equilibrium_with": ["elemental C", "solid ZnSiP₂ from the Materials Project", "solid SiC from the Materials Project", "solid Zn₃P₂ from the Materials Project"]}}, "ground_state": {"method": "r²SCAN", "program": "our DFT code", "energy_above_hull_meV_per_atom": 0, "magnetic_order": "none"}, "notes_on_the_results": {"notes": ["Aligned by the mean electrostatic potential, HSE06's valence-band top lies 0.30 eV below r²SCAN's, and its conduction-band bottom 0.17 eV above r²SCAN's, whose gap is 1.41 eV with the supercell's settings. Unless it is said below, a deep level stays put while those edges move, so its depth changes by that edge's shift.", "The level (0/−1) is shallow: no deeper state of its hole was found by a search that began in PBEsol, and a hydrogen-like model with a calculated band mass of 0.37 free-electron masses binds it by roughly 0.036 eV.", "At a charge of −1, it has 1 Si at 1.86 Å, 1 Ge at 1.99 Å and 2 Zn at 2.08 Å, where P had 1 Si at 2.26 Å, 1 Ge at 2.33 Å and 2 Zn at 2.36 Å.", "With the Fermi level at the valence-band top, the formation energy is 3.74 eV at a charge of +1. By these runs that charge is never stable, and in a larger cell the defect may not keep it."]}, "run_times": {"this_property": ["Our DFT code, r²SCAN single point (8 atoms, 75 k-points): 7 s on 4 vCPUs (AMD EPYC).", "Our DFT code, HSE06 single point with band energies, 2 runs (8 atoms, 5×5×5 k-mesh): 62 s (bands at 1 k-point) and 91 s (bands at 3 k-points) on 16 vCPUs (AMD EPYC).", "Our DFT code, r²SCAN single point with band energies (8 atoms, 128 k-points, bands at 4 k-points): 10 s on 4 vCPUs (AMD EPYC).", "Our DFT code, r²SCAN DFPT Γ-point phonons, permittivity and Born charges with their ground state (8 atoms, 5×5×5 k-mesh, further k-points of its own for the field's response): 27 s on 16 vCPUs (AMD EPYC).", "pydefect, finite-size charge corrections, 9 runs: 2 s each on 4 vCPUs, summing to 18 s.", "Its runs, timed or not, include those on the perfect crystal, and any on an element, but not those behind its hull of competing phases."]}}